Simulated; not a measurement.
{"formula": "BaFeSi4O10", "space_group": "P4/nmm", "property": "Bader charges", "method": {"name": "r²SCAN+U (U = 2.5 eV on Fe), with Bader's analysis of the density", "program": "our DFT code", "known_error": "In our tests on over 100 crystals, our DFT code's and VASP's mean charges of an element differed by 0.01 e in the median, and by about 0.3 e at most, in perchlorates, where our DFT code's match a calculation with all the electrons."}, "notes": ["Sites are numbered by element in the order of the structure's list, and are given only where an element's atoms differ by 0.05 e or more.", "A Bader charge is not an oxidation state: in a salt it's usually smaller, and in an alloy it also counts how the atoms share the space.", "Our own script averages the atoms' charges, and gives any maximum of the density on a bond between two like atoms of a non-metal or metalloid to those atoms.", "The remaining notes are on the crystal's structure and ground state.", "In our tests on oxides, the gap in r²SCAN with a U missed measured ones by 0.5 eV on average, and was about as often too wide as too narrow.", "r²SCAN+U can choose the wrong magnetic order, or give one to a crystal that really has none."], "caution": "The crystal's structure or ground state is in some doubt; see the notes after the results.", "values": {"mean_charges_e": {"Ba": 1.71, "Fe": 1.47, "Si": 3.35, "O": -1.66}, "charges_of_unlike_sites_e": {"O1": -1.71, "O2": -1.7, "O3": -1.59}, "mean_basin_volumes_Å3": {"Ba": 24.9, "Fe": 15.6, "Si": 2.7, "O": 17.6}}, "structure": {"origin_choice": 2, "cell": {"a": 7.619, "c": 7.926}, "sites": [["Ba", "2a", 0.75, 0.25, 0], ["Fe", "2c", 0.25, 0.25, 0.1771], ["Si", "8j", 0.0422, 0.0422, 0.695], ["O", "4e", 0, 0, 0.5], ["O", "8i", 0.25, 0.0032, 0.7286], ["O", "8j", 0.0659, 0.0659, 0.1702]], "relaxed_in": "r²SCAN+U (U = 2.5 eV on Fe)", "starting_structure": "a calculated one from the Open Quantum Materials Database"}, "ground_state": {"method": "r²SCAN+U", "program": "our DFT code", "energy_above_hull_meV_per_atom": 10, "magnetic_order": "ferromagnetic", "kind_of_order_is_decided_in_this_method": false}, "notes_on_the_results": {"notes": ["The remaining notes are on the crystal's structure and ground state.", "The crystal lies 10 meV per atom above another structure of this formula, a measured one (COD 9000418) in space group P4/ncc.", "The magnetic order is undecided, since the lowest states are too close to rank with confidence.", "The gap depends on the order: in r²SCAN+U and on the same k-points, another state, with opposed spins and no net moment, has a gap that is 0.16 eV wider."]}, "run_times": {"this_property": ["Our DFT code, r²SCAN+U single point with Bader charges (32 atoms, 5×5×5 k-mesh, spin-polarised): 34 s on 16 vCPUs (AMD EPYC)."]}}